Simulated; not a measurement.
{"formula": "HgCd2S3", "space_group": "Cmc2_1", "property": "point defect", "of": {"defect": "interstitial H"}, "method": {"name": "HSE06 supercell at one k-point, with the atoms held where r²SCAN+rVV10 left them after a search in PBEsol, and corrected for its size", "program": "VASP 6.6.1, with our DFT code for the band gap and the permittivities, and pydefect 0.10.1 for the correction", "known_error": "Hydrogen's levels were 0.09 eV from measured ones on average in eight semiconductors."}, "notes": ["Charges from +1 to −1 were calculated, in a supercell of 48 atoms whose images lie 9.9 Å apart. There, at one mean-value k-point, away from Γ, VASP relaxed twelve defect structures with PBEsol, and then, with r²SCAN+rVV10, the best at each charge that the defect held. A relaxation stops, often at its first step in the second functional, once it is predicted to gain under 4 meV more in the first or 8 meV in the second, and that gain is counted. One that runs out of steps may have up to 50 meV left. The size correction (after Kumagai and Oba) uses a static permittivity of 11.0 to 12.2 by axis.", "Only its likeliest places were calculated, so a lower one may have been missed. Only the nearest neighbours are listed, so longer bonds may be left out.", "A shallow level's depth isn't the hybrid's own, since the model takes its mass and permittivity from the study in r²SCAN.", "The remaining notes are on the crystal's structure and ground state.", "Without spin–orbit coupling, a narrow gap in r²SCAN+rVV10 of a compound of Sb, Te, Hg or Tl can be too wide as well as too narrow."], "caution": "Some of these results are doubtful; see the notes after them.", "values": {"host_band_gap_eV": 1.61, "stable_charges": [1, 0], "transition_levels": [{"charges": "+1/0", "above_valence_band_eV": 1.6, "below_conduction_band_eV": 0.01, "kind": "shallow donor"}]}, "structure": {"cell": {"a": 12.447, "b": 7.189, "c": 6.767}, "sites": [["Hg", "4a", 0, 0.1678, 0], ["Cd", "8b", 0.1669, 0.3331, 0.4997], ["S", "4a", 0, 0.1683, 0.6216], ["S", "8b", 0.1679, 0.3351, 0.125]], "relaxed_in": "r²SCAN+rVV10", "starting_structure": "a calculated one from the Alexandria database"}, "ground_state": {"method": "r²SCAN+rVV10", "program": "our DFT code", "energy_above_hull_meV_per_atom": 17, "magnetic_order": "none"}, "notes_on_the_results": {"notes": ["VASP then ran HSE06 on two of the defect's structures and on the perfect cell, with the atoms held. Those are the states that were stable in r²SCAN or might become so, and the hybrid hasn't tested any other charge. The valence-band top is the perfect cell's highest level, moved by r²SCAN's step from its k-point to the true top, and the gap of 1.6 eV is HSE06's by our DFT code. These values leave out spin–orbit coupling, which narrows the ground state's gap by 0.02 eV.", "As the Fermi level rises through the gap, the defect's charge goes from +1 to 0. (+1/0) is shallow: no deeper state of its electron was found, and a hydrogen-like model with a calculated band mass of 0.13 free-electron masses binds it by roughly 0.014 eV. No negative state was found to be stable in the gap.", "Counting from the valence-band top, the study from r²SCAN+rVV10's energies, in the same gap, has (+1/0) shallow, about 0.014 eV from the conduction-band bottom by a hydrogen-like model.", "At a charge of +1, it has 1 S at 1.32 Å.", "In HSE06 some of the charge is in a band at a charge of 0, so that state is left out.", "These further numbers aren't settled. A state at a charge of 0 isn't counted, since some of the charge is in a band. If it is counted, then by HSE06's own states, at +1 and 0, (+1/0) lies 0.76 eV inside the conduction band. The energy of so spread an electron depends on the cell. At its one k-point, the perfect crystal's lowest empty level lies 1.01 eV above the conduction-band bottom, and the electron gains up to 0.11 eV by exchange with itself."]}, "run_times": {"this_property": ["Our DFT code, r²SCAN single point, 2 runs (12 atoms): 9 s (36 k-points) and 24 s (128 k-points) on 4 vCPUs (AMD EPYC).", "Our DFT code, r²SCAN single point with band energies, 2 runs (12 atoms, 36 k-points): 11 s (bands at 4 k-points) and 29 s (bands at 55 k-points) on 4 vCPUs (AMD EPYC).", "Our DFT code, HSE06 single point (12 atoms, 64 k-points): 2.5 min on 16 vCPUs (Intel Xeon).", "Our DFT code, r²SCAN single point with band energies (12 atoms, 64 k-points, bands at 4 k-points): 25 s on 4 vCPUs (Intel Xeon).", "Our DFT code, r²SCAN DFPT Γ-point phonons, permittivity and Born charges with their ground state (12 atoms, 96 k-points, 336-point k-mesh for the density and further k-points of its own for the field's response): 4.8 min on 16 vCPUs (Intel Xeon).", "pydefect, finite-size charge corrections, 13 runs: 2 s each on 4 vCPUs, summing to 26 s.", "Its runs, timed or not, include those on the perfect crystal, and the semilocal search for the defect's structures."]}}